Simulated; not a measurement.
{"material": "amorphous Zr₇₂Zn₂₈ oxide", "nominal_atomic_percent": {"O": 63.24, "Zn": 10.29, "Zr": 26.47}, "how_its_cells_were_made": "The learned potential PET-MAD-S 1.6 cooled 6 melts of about 98 atoms (starting temperature 3300 to 3900 K) at 73 to 250 K/ps, with its pressure corrected to DFT's, to 45% of their starting temperature, and then to 300 K in a few ps. VASP, in r²SCAN+rVV10 without spin, then relaxed each glass's atoms and volume at 0 K. Springs kept the hot anions from pairing. So fast a quench leaves more disorder than a real glass has, and the composition may really crystallise or unmix.", "cell": "Number 4 of 6. One cell's values scatter about the glass's.", "atoms_in_the_cell": {"O": 62, "Zn": 10, "Zr": 26}, "structure": {"method": "A learned potential's quench, last relaxed in r²SCAN+rVV10 by our DFT code.", "cubic_cell_side_angstrom": 10.721, "positions_angstrom": {"O": [[2.01, 3.87, 3.14], [3.29, 2.87, 0.48], [10.45, 5.67, 7.38], [10.67, 0.93, 2.24], [0.86, 7.24, 5.24], [7.72, 10.16, 1.23], [2.79, 7.51, 7.13], [8.46, 3.52, 7.01], [3.56, 8.25, 10.09], [6.61, 7.65, 10.67], [2.76, 1.16, 7.89], [4.66, 10.43, 6.59], [7.07, 5.24, 5.32], [2.14, 9.0, 2.24], [4.36, 9.47, 4.32], [1.35, 3.4, 8.06], [0.54, 2.79, 10.37], [10.38, 3.62, 1.96], [10.5, 1.16, 7.92], [9.93, 8.92, 1.91], [7.76, 4.69, 1.39], [0.5, 6.46, 2.82], [8.7, 3.78, 4.01], [3.16, 5.09, 9.4], [8.76, 10.47, 6.68], [0.19, 4.56, 4.92], [4.07, 2.39, 5.22], [2.74, 4.74, 5.83], [1.14, 6.87, 9.18], [6.73, 3.84, 9.16], [9.44, 1.44, 4.65], [3.77, 6.9, 4.46], [2.32, 0.46, 0.27], [5.28, 4.23, 3.28], [4.12, 1.14, 2.95], [0.97, 9.58, 6.91], [10.42, 9.86, 4.29], [0.97, 5.39, 0.44], [5.76, 2.38, 0.85], [6.26, 1.95, 6.52], [0.12, 10.35, 10.05], [8.25, 1.85, 1.94], [4.84, 9.66, 1.28], [7.53, 6.23, 8.15], [7.35, 9.62, 8.91], [5.41, 8.19, 8.04], [8.9, 7.16, 5.55], [6.93, 0.91, 4.02], [5.42, 5.36, 0.08], [9.53, 8.38, 8.14], [8.69, 6.65, 2.92], [5.08, 5.46, 6.81], [8.95, 6.87, 0.29], [1.21, 1.88, 5.32], [9.29, 4.57, 9.86], [8.01, 8.92, 3.62], [6.04, 7.33, 2.61], [4.49, 3.12, 8.04], [8.58, 1.38, 9.86], [5.18, 0.44, 9.81], [3.35, 6.51, 1.84], [6.37, 8.17, 5.76]], "Zn": [[7.06, 1.03, 0.27], [1.63, 3.64, 1.17], [4.68, 5.17, 4.96], [3.67, 2.98, 3.37], [4.82, 1.07, 7.97], [3.35, 5.72, 7.56], [7.92, 1.35, 5.91], [5.13, 5.68, 1.95], [9.76, 2.13, 0.71], [8.63, 2.99, 8.87]], "Zr": [[10.14, 7.93, 3.9], [5.09, 0.68, 4.8], [1.32, 1.31, 9.25], [10.66, 2.89, 3.83], [7.13, 7.05, 4.34], [4.34, 8.45, 6.26], [5.39, 9.06, 9.88], [6.32, 3.94, 7.14], [7.42, 5.71, 10.11], [1.89, 5.79, 4.21], [8.74, 0.07, 3.09], [2.57, 2.77, 6.58], [0.65, 7.65, 7.35], [9.24, 10.37, 8.73], [2.67, 6.62, 10.59], [9.86, 5.54, 1.54], [4.73, 3.66, 10.03], [0.03, 0.28, 5.98], [4.17, 0.92, 0.97], [0.79, 10.1, 1.28], [3.98, 8.4, 2.66], [0.45, 4.83, 9.15], [7.22, 3.35, 2.71], [7.86, 8.2, 1.51], [9.18, 5.04, 5.87], [7.54, 8.11, 7.49]]}}, "density": {"method": "The volume that VASP's r²SCAN+rVV10 gave after the learned potential's quench.", "known_error": "It was 4% from the measured density (root mean square) in 45 oxide glasses and dense films.", "g_per_cm3": 5.41}, "thermal_conductivity": {"method": "Calculated by the harmonic theory of Allen and Feldman, in r²SCAN+rVV10 without spin, by our plane-wave PAW DFT code. That relaxed the cell's atoms again at its volume, to 0.003 eV/Å, and found its force constants by perturbation theory, at 500 eV and Γ. They were interpolated to 4×4×4 wavevectors, with the long-ranged forces of the Born charges. A mode's diffusivity sums its couplings to the others by the heat flux, and we gave that sum's delta function a Gaussian's standard deviation of 1.1 meV, which is four spacings of the lower half of the modes. The modes have Bose–Einstein statistics, and the structure is frozen at every temperature. Anharmonicity, the long free paths of sound waves, any electrons' heat and a film's interfaces are left out.", "known_error": "It usually reads low, and it failed its check on films. For about 55 bulk oxide glasses at room temperature, it gave a median 0.8 of the measured value, and 0.65 to 1.1 for eight in ten. About a quarter of those were measured as diffusivities, which we multiplied by our own heat capacities. For 19 oxide and nitride films the median was 0.8 too, but that range was 0.5 to 1.6, and it predicted the changes between one laboratory's films no better than assuming none. In–Zn and In–Ga–Zn oxides read 0.45 to 0.75, and no oxide of Hf or Zr could be checked. Other temperatures are nearly unchecked, and the cold values can be much lower still, as Si₃N₄'s was at 100 K.", "cautions": ["Some of these results are doubtful; see the notes after them."], "at_300_k_w_per_m_k": 1.0, "along_x_y_and_z_at_300_k_w_per_m_k": [1.02, 0.956, 1.04], "by_temperature_w_per_m_k": {"100 K": 0.505, "150 K": 0.701, "200 K": 0.84, "250 K": 0.937, "300 K": 1.0, "400 K": 1.09, "500 K": 1.13, "600 K": 1.16}, "notes_on_the_results": {"cautions": ["In this cell, some interpolated modes away from Γ are imaginary, and are left out."]}}, "dielectric_response": {"method": "Perturbation theory in r²SCAN+rVV10 by our DFT code, on a shifted 2×2×2 mesh, with the ions' part from the harmonic modes at Γ. One soft mode can dominate that part in a cell.", "known_error": "These weren't themselves checked against measurements. In 356 oxide cells both constants were a median 2% above those of a method in VASP, whose static constant erred by about 25% against measured oxides. That one was 1.6 to 1.8 times too high for five of nine films with much La or Zr, and only 0.4 to 0.6 of the four highest measured constants, those of Nb₂O₅, SrTa₂O₆, LaLuO₃ and a bismuth borate.", "electronic_dielectric_constant": 4.5, "static_dielectric_constant": 21.7, "mean_born_charges_e": {"O": -2.49, "Zn": 2.22, "Zr": 5.09}}, "notes_on_the_results": {"remarks": ["1 of the 6 melts showed Bragg peaks at first, and ended amorphous only when cooled again, faster."]}, "run_times": ["r²SCAN+rVV10 relaxation, perturbation theory with a field and Allen–Feldman sums in our DFT code (98 atoms): 578 s on 16 vCPUs (AMD EPYC)."]}